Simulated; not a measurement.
{"formula": "Ca2RuF8", "space_group": "C2/m", "property": "band gap and magnetic moments under pressure", "method": {"name": "r²SCAN, from cells of slightly less and more volume with the shape and atoms relaxed, at 0 K", "program": "dft", "known_error": "In our tests of r²SCAN on nine mostly stiff crystals without moments, the gap's dE/d ln V was on average 1.0 eV from the measured one and its dE/dP 7 meV per GPa, though a soft crystal's error per GPa can be many times that, and those tests say nothing of a magnet's slopes."}, "notes": ["The remaining notes are on the crystal's structure and ground state.", "r²SCAN can choose the wrong magnetic order, or give one to a crystal that really has none."], "caution": "Some of these results are doubtful; see the notes after them.", "values": {"gap_slope_with_pressure_meV_per_GPa": -3.5, "gap_slope_with_log_volume_eV": 0.26, "least_direct_gap_slope_with_log_volume_eV": 0.2, "log_moment_slope_with_log_volume": 0.05, "hydrostatic_bulk_modulus_GPa": 72.8}, "structure": {"cell": {"a": 9.609, "b": 7.253, "c": 4.519, "beta": 109.64}, "sites": [["Ca", "4i", 0.3435, 0, 0.6399], ["Ru", "2a", 0, 0, 0], ["F", "4i", 0.1213, 0, 0.7551], ["F", "4i", 0.4095, 0, 0.1909], ["F", "8j", 0.1356, 0.182, 0.2662]], "relaxed_in": "r²SCAN", "starting_structure": "a guess, made by putting other elements into another crystal's structure, and relaxing or resizing it with learned potentials"}, "ground_state": {"method": "r²SCAN", "program": "dft", "energy_above_hull_meV_per_atom": 0, "band_gap_eV": 1.03, "magnetic_order": "antiferromagnetic"}, "notes_on_the_results": {"notes": ["With 2% less and more volume (steps of 0.02 in ln V), and the shape and atoms relaxed, in the same magnetic order, the pressure changes by +1.54 and −1.38 GPa, which is a bulk modulus of 72.8 GPa. Each 1% of volume changes a by 0.33%, b by 0.40% and c by 0.32%, and the angles too.", "The r²SCAN gap changes by −5 meV when squeezed and by +5 meV when stretched, so dE/d ln V is 0.26 eV and dE/dP is −3.5 meV per GPa.", "The least direct gap changes by −4 meV when squeezed and by +4 meV when stretched, so its dE/d ln V is 0.20 eV and its dE/dP is −2.8 meV per GPa.", "The integral of the spin density's size, which is 0.19 μB per atom, changes by −0.10% when squeezed and by +0.09% when stretched, so d ln m/d ln V is 0.05.", "A slope of under 1 eV in the volume is within the method's error, so even its sign is unsure.", "The remaining notes are on the crystal's structure and ground state.", "Without a U, the gap in r²SCAN of a compound with moments on an open d shell can be several times too narrow.", "The ground state leaves out spin–orbit coupling, which is strong on Ru, and can change or remove the moments, and with them the order and any gap."]}, "run_times": {"this_property": ["r²SCAN relaxation in a fixed cell, 7 runs (22 atoms, 128 k-points, spin-polarised): from 19 s (2 steps) to 30 s (5 steps) on 16 vCPUs (AMD EPYC), summing to 2.9 min.", "r²SCAN single point with band energies, 3 runs (22 atoms, 128 k-points, spin-polarised): from 17 s to 23 s (both of those: bands at 44 k-points) on 16 vCPUs (AMD EPYC), summing to 59 s.", "Together these used 62 vCPU-minutes."]}}